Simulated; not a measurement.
{"formula": "Ti2Co", "space_group": "I4/mmm", "property": "magnetic ground state among collinear orders", "method": {"name": "r²SCAN", "program": "dft", "known_error": "On metals of V to Ni other than oxides and halides in our tests, it told rightly whether a magnet has a net moment or is an antiferromagnet in 82 of 96, made strong magnets' net moments 14% too large on average, and gave moments to 13 of 22 that have no magnetic order. Its competing phases and elements may have used any of our builds. Put on one zero, their energies agreed within 0.13 meV per atom in nine of ten, but about one magnetic run in fifty ended in another state."}, "notes": ["The moments are spins alone, and a site's is that within a sphere whose radius is about 0.4 of its atom's shortest bond.", "The polarisation is averaged over about 0.1 eV.", "Moments that are too large can reverse the polarisation's sign, as they do in iron.", "r²SCAN puts the magnetic metals Cr, Fe and Co too low in energy beside many of their compounds, so one that has been made can seem unstable, most of all where that element is among its competing phases.", "In our tests r²SCAN made most magnetic metals' net moments too large, a few by over half. A weak moment can be several times too large, and even a large one may not be real."], "caution": "Some of these results are doubtful; see the notes after them.", "values": {"magnetic_order": "ferromagnetic", "kind_of_order_is_decided_in_this_method": true, "net_moment_μB_per_formula_unit": 0.56, "magnetisation_T": 0.15, "site_moments_μB": {"Ti": -0.19, "Co": 1.27}, "spin_polarisation_at_fermi_level_percent": 5, "list_of_orders": [{"order": "parallel spins", "energy_meV_per_magnetic_atom": 0}, {"order": "spins opposed in none of the Co–Co pairs at 3.00 Å and half at 5.25 Å", "energy_meV_per_magnetic_atom": 14.9}, {"order": "spins opposed in none of the Co–Co pairs at 3.00 Å and all at 5.25 Å", "energy_meV_per_magnetic_atom": 22}, {"order": "spins opposed in half of the Co–Co pairs at 3.00 Å and half at 5.25 Å", "energy_meV_per_magnetic_atom": 75}, {"order": "spins opposed in all of the Co–Co pairs at 3.00 Å and half at 5.25 Å", "energy_meV_per_magnetic_atom": 125}]}, "structure": {"cell": {"a": 3.003, "c": 9.611}, "sites": [["Ti", "4e", 0, 0, 0.3452], ["Co", "2a", 0, 0, 0]], "relaxed_in": "r²SCAN", "starting_structure": "a calculated one from the Open Quantum Materials Database"}, "ground_state": {"method": "r²SCAN", "program": "dft", "energy_above_hull_meV_per_atom": 14}, "notes_on_the_results": {"notes": ["By their coarse meshes of k-points, the list's energies can be several meV off.", "Learned potentials relaxed some other structures of this formula and put them higher, and DFT didn't calculate them, so one may still be lower.", "This is the lowest state found from eight collinear starts. The list's distances and energies, per Co, are from rougher runs with fewer k-points, on the structure relaxed from parallel spins. With the two compared states relaxed and with the full k-points, the best other state of short period (spins opposed in none of the pairs at 3.00 Å and all at 5.25 Å) lies 25 meV per Co higher. An order that turns over less often, as with two layers up and two down, or unevenly, as with one spin in four, lies closer to parallel spins, at +14.8 meV per Co with the full k-points, but isn't counted as the best other state. The list leaves out further states, from +97 up."]}}